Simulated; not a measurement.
{"formula": "Ag(O2)F", "space_group": "C222_1", "property": "electronic permittivity and Born charges", "method": {"name": "HSE06 perturbation theory, with the ions held, on the structure from r²SCAN, in its magnetic order and averaged over that order's domains", "program": "dft", "known_error": "In our tests of HSE06 on 15 magnetic insulators, beside four in which it gave no value or didn't finish, the electronic permittivity was typically 6% from the measured one, and no crystal's mean error was much over 10%, except in two compounds of Eu, whose values were 20 and 51% too high."}, "notes": ["The indices and the reflectance, at normal incidence, hold well below the gap and above the vibrations, and the polarisability is by Clausius and Mossotti's relation. A single permittivity is a mean over directions, and the single index and the reflectance follow from the mean electronic permittivity. The principal indices are listed lowest first, and the birefringence is their spread.", "Tensors have x along a and y in the plane of a and b, and a Born tensor is that of the atom at its site's listed position, with a row for each direction of the field.", "The structure's stability wasn't tested in HSE06.", "The remaining notes are on the crystal's structure and ground state.", "Where the moments lie on non-metals, the gap in r²SCAN can be far narrower than a hybrid functional's.", "r²SCAN can choose the wrong magnetic order, or give one to a crystal that really has none."], "caution": "Some of these results are doubtful; see the notes after them.", "values": {"electronic_permittivity": 3.57, "refractive_index": 1.89, "principal_refractive_indices": [1.685, 1.853, 2.108], "birefringence": 0.423, "reflectance_below_the_gap": 0.095, "electronic_polarisability_Å3_per_formula_unit": 6.36, "electronic_permittivity_tensor": [[2.84, 0, 0], [0, 4.44, 0], [0, 0, 3.43]], "born_charges_e": [{"site": "Ag", "mean": 1.16, "tensor": [[1.32, 0, -0.27], [0, 0.92, 0], [-0.34, 0, 1.23]]}, {"site": "O", "mean": 0.15, "tensor": [[0.05, -1.13, -0.24], [-0.11, 0.34, -0.16], [0.1, -0.25, 0.08]]}, {"site": "F", "mean": -1.46, "tensor": [[-1.41, 0, -0.01], [0, -1.59, 0], [0.05, 0, -1.39]]}]}, "structure": {"cell": {"a": 4.325, "b": 12.856, "c": 4.155}, "sites": [["Ag", "4b", 0, 0.1715, 0.25], ["O", "8c", 0.242, 0.0458, 0.546], ["F", "4b", 0, 0.7463, 0.25]], "relaxed_in": "r²SCAN", "starting_structure": "a calculated one from the Open Quantum Materials Database"}, "ground_state": {"method": "r²SCAN", "program": "dft", "energy_above_hull_meV_per_atom": 69, "magnetic_order": "antiferromagnetic"}, "notes_on_the_results": {"notes": ["Where the gap without exact exchange is narrow or closed, as it is here, HSE06's electronic permittivity can be far off.", "The remaining notes are on the crystal's structure and ground state.", "The crystal's relaxation began in space group P2_1 with 8 atoms in the primitive cell, and ended within 0.03 Å of the higher symmetry of space group C222_1.", "Only estimates put some other structures of this formula higher, so one may still be lower. They rest partly on a stored DFT result in the DFT code's r²SCAN+D3, shifted by a fit to the scale of the DFT code's r²SCAN, and partly on a structure that a learned potential relaxed, and DFT didn't."]}, "run_times": {"this_property": ["HSE06 single point (8 atoms, 72 k-points, spin-polarised): 35 s on 16 vCPUs (AMD EPYC).", "HSE06 DFPT permittivity and Born charges with their ground state (8 atoms, 72 k-points, further k-points of its own for the field's response, spin-polarised): 4.1 min on 16 vCPUs (AMD EPYC).", "Together these used 75 vCPU-minutes."]}}